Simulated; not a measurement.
{"formula": "Sr3MgPd8", "space_group": "R3m", "property": "plasma frequency and Fermi velocity", "method": {"name": "r²SCAN", "program": "The DFT code and BoltzTraP2 26.3.1", "known_error": "In our tests on 28 metals, its plasma frequencies missed the measured ones by 13% in the median and were mostly too high, most of all in the magnets Fe and FeSn, at 1.7 and 2.6 times the measured."}, "notes": ["BoltzTraP2 interpolated the bands from 663 irreducible k-points. The sums over the Fermi surface are at 300 K, without spin–orbit coupling. The plasma frequency is Drude's, unscreened. All electrons are taken to have one mean free path λ, which isn't calculated. Correlations that make electrons heavier are left out."], "values": {"plasma_frequency_eV": 3.25, "rms_fermi_velocity_1e5_m_per_s": 3.65, "resistivity_times_mean_free_path_1e-16_ohm_m2": 18.0, "lowest_plasma_frequency_eV": 3.19, "highest_plasma_frequency_eV": 3.28, "resistivity_times_mean_free_path_along_best_axis_1e-16_ohm_m2": 17.6, "resistivity_times_mean_free_path_along_worst_axis_1e-16_ohm_m2": 18.1}, "structure": {"cell": {"a": 5.485, "c": 26.847}, "sites": [["Sr", "3a", 0, 0, 0], ["Sr", "3a", 0, 0, 0.1269], ["Sr", "3a", 0, 0, 0.5068], ["Mg", "3a", 0, 0, 0.6309], ["Pd", "3a", 0, 0, 0.3144], ["Pd", "3a", 0, 0, 0.815], ["Pd", "9b", 0.166, 0.834, 0.9003], ["Pd", "9b", 0.1682, 0.8318, 0.396]], "relaxed_in": "r²SCAN", "starting_structure": "a calculated one from the Alexandria database"}, "ground_state": {"method": "r²SCAN", "program": "dft", "energy_above_hull_meV_per_atom": 59, "magnetic_order": "none"}, "notes_on_the_results": {"notes": ["The plasma frequency is 3.28 eV in the ab plane and 3.19 along c, with a root mean square of 3.25. On their own k-mesh, these sums have 0.59 states per eV and atom at the Fermi level.", "The resistivity times λ is 18.1 × 10⁻¹⁶ Ω m² in the ab plane and 17.6 along c, with a harmonic mean of 18.0."]}, "run_times": {"this_property": ["r²SCAN single point with band energies (12 atoms, 196 k-points, bands at 48 k-points): 41 s on 4 vCPUs (Intel Xeon).", "r²SCAN single point with band energies, 6 runs (12 atoms, 196 k-points): from 17 s (bands at 98 k-points) to 51 s (bands at 320 k-points) on 16 vCPUs (AMD EPYC), summing to 3.6 min.", "BoltzTraP2, band interpolation and Boltzmann transport, 4 runs (12 atoms): from 3 s (7 bands, 48 irreducible k-points) to 4 s (8 bands, 663 irreducible k-points) on 4 vCPUs (AMD EPYC), summing to 15 s.", "Together these used 62 vCPU-minutes."]}}